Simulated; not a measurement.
{"film": "amorphous InGaZnO₄ of low density (5.24 g/cm³)", "defect": "an oxygen vacancy", "method": "Plane-wave PAW DFT in VASP 6.6.1, with the potentials In_d, Ga_d_GW, Zn, O and H, at 450 eV, in a periodic amorphous cell of about 72 metal atoms, made self-consistent at the one k-point (¼, ¼, ¼). Each run begins with a rough one in PBEsol, which in a charged cell gives a BRMIX warning, as it starts from neutral atoms. Every run is a single point at a structure that r²SCAN relaxed in our DFT code, in a cell that a learned potential had quenched. A defect's structure is a minimum from a search about one site. It needn't be the lowest there, nor its charge the stable one. The cell has one defect for about 100 O, and a uniform background cancels any charge. Its O are matched to the perfect film's by the least movement, which also names any vacant site, and a distance from the defect is from the nearest of that site and its H. r²SCAN and LAK are meta-GGAs, and HSE06 is a screened hybrid. A shift is a core electron's binding energy, as XPS sees it, less its element's mean in the perfect cell. An initial-state shift has no hole, and is that of the depth of r²SCAN's 1s level, for the metals too. A shift with the hole comes from the cost in total energy of taking an electron from one atom's O 1s, In 3d, Ga 2p or Zn 2p shell and out of the cell, while the valence electrons relax, without spin, and the atoms and the other core electrons are held. That cost less the 1s level's depth is set against its mean over eight O, or two atoms of that metal, drawn at random from the perfect cell, and the difference is added to the initial-state shift. A defect's cell is aligned with the perfect one on the levels of the half of the atoms that lie furthest from the defect. The atoms described are any hydroxyl's O, the nearest metal to any H on metal and, where electrons are trapped, the nearby metal or pair of metals whose spheres gain most s electrons in r²SCAN. Beside an H, those must also match the metals that hold the electrons in our DFT code. If that leaves no O or no metal, the most changed one is added, which is that within 4 Å whose 1s level the defect moves most, up or down. In, Ga and Zn count as bonded to O within 2.65, 2.35 and 2.5 Å, and to H within 2.45, 2.2 and 2.25, and H to O within 1.3.", "film's_making": "The film is modelled by 8 cubic, periodic and stoichiometric cells of 168 atoms, with no surface and no hydrogen of their own. A learned potential cooled each from a melt, at 10 K/ps from 1,900 to 700 K, in a swollen box that it then released, which left it less dense, with wider voids. r²SCAN relaxed the cells to zero pressure, though a cube keeps a shear stress of about 1 GPa, and aged them: it put a vacancy (neutral, and +2) or a proton at each O, or a hydride beside each metal atom, relaxed, undid that and relaxed again, and kept any form that was over 0.04 eV lower with no O–O or metal–metal bond. A wider search can still find lower ones. A sputtered or ALD film isn't made so, and its structure may differ.", "known_errors": "An initial-state shift can have the wrong sign beside a defect: in our first 450 or so defects, r²SCAN's hole added 0.4 to 1.0 eV at a hydroxyl, and took 0.3 to 1.0 eV from a metal with trapped electrons, 0.2 ± 0.1 from a hydride's metal and 0.1 ± 0.2 from an O beside a vacancy. Beside a charged defect that was alone, with no free carriers, the shifts would be roughly 0.2 eV higher for each positive charge and lower for each negative one, which can be 100% of them, and that isn't added. The few drawn atoms leave the zero of the shifts with a hole unsure by about 0.04 eV, or 8% of a shift of 0.5 eV. In five defects' cells, a cutoff of 600 eV or four k-points moved r²SCAN's shifts by at most 0.01 eV, or 2% of their mean size. Between gases, such shifts were within about 5% of those of PySCF with all electrons, though each metal had only two or three gases. No larger cell was tried, and no second code has repeated a film.", "lab_check": "Against hydroxyls' measured O 1s shifts in eight crystalline hydroxides and oxyhydroxides, r²SCAN's were 14% (0.16 eV) off on average, mostly too small, which passes our bar of 25%. LAK's and HSE06's were 12% off. In amorphous InGaZnO₄, ZnGa₂O₄ and ZnAl₂O₄, seven separations of O 1s from a metal's line, less the same in that metal's own oxide, were 92% (0.23 eV) off in r²SCAN, which misses that bar, though the sources themselves scatter by 0.1 to 0.3 eV. The shifts of metal–metal bonds in GaSe and InSe had the right sign and were 33% too small, but are too few for a test. No shift at a vacancy or a hydride was checked.", "series": "XPS shifts: oxygen vacancies in amorphous InGaZnO₄ of low density (5.24 g/cm³)", "cell": {"name": "cell 5, site 98", "atoms_with_no_defect": "In24 Ga24 Zn24 O96", "side_Å": 13.19, "film's_density_g/cm³": 5.24}, "charge": "0", "metals_about_the_vacant_site_in_the_perfect_film": "InGaZn", "atoms_within_4_Å_of_the_defect_or_described_below,_by_their_numbers_in_this_cell,_xyz_in_Å": "the vacant site: 0.00 0.00 0.00; Ga 32: -1.32 -0.12 -0.61; Zn 48: -0.33 0.33 1.65; In 0: 1.13 0.72 -1.85; O 145: -0.69 -0.26 -2.43; O 88: 0.47 2.51 -0.90; O 121: -1.81 -1.97 -0.61; O 141: 1.03 -2.68 0.42; O 128: -2.53 1.30 -0.86; O 134: 1.02 1.50 2.36; Zn 57: -1.79 -1.97 1.36; O 98: -0.36 -1.53 2.59; Zn 71: 1.06 2.89 1.03; O 97: -1.91 1.31 2.31; In 20: -0.37 -2.52 -2.07; O 154: 1.64 -1.90 -2.21; Ga 30: 1.29 -2.36 2.19; O 158: 3.07 1.10 -1.39; Ga 24: 2.43 -2.57 -0.67; In 21: -1.70 3.15 -0.46; O 164: -3.50 -0.95 1.67", "about_this_form": ["This form is a minimum in r²SCAN, but not in HSE06. Relaxing it in HSE06 in our DFT code led to another structure, with a move of 0.6 Å. All values here, HSE06's included, are at r²SCAN's structure.", "In r²SCAN this form's highest filled level lies 0.3 to 0.7 eV under the conduction edge. "], "atoms": [{"line": "O 1s of atom 128", "is": "the most changed O within 4 Å", "neighbours_(and_how_many_O_each_metal_has)": "Ga at 1.84 Å (4 O), Ga at 1.88 Å (3 O), In at 2.07 Å (5 O)", "from_the_defect_Å": 2.97, "in_the_perfect_film": "Ga at 1.81 Å (4 O), Ga at 1.85 Å (4 O), In at 2.08 Å (5 O)", "moved_from_there_Å": 0.07, "initial-state_shift_in_r²SCAN_eV": 0.38, "of_which_the_change_from_the_perfect_film_eV": -0.29, "shift_with_the_hole_eV": {"r²SCAN": 0.43, "LAK": 0.46, "HSE06": 0.45}}, {"line": "Ga 2p of atom 32", "is": "a metal with a share of the trapped electrons", "neighbours": "O at 1.88, 1.91 and 1.93 Å; nearest metal Zn at 2.51 Å", "from_the_defect_Å": 1.46, "in_the_perfect_film": "O at 1.81, 1.85, 1.85 and 1.86 Å; nearest metal Zn at 2.89 Å", "moved_from_there_Å": 0.42, "s_electrons_gained_in_r²SCAN": 0.11, "initial-state_shift_in_r²SCAN_eV": 0.21, "of_which_the_change_from_the_perfect_film_eV": 0.12, "shift_with_the_hole_eV": {"r²SCAN": -0.39, "LAK": -0.4, "HSE06": -0.47}}, {"line": "Zn 2p of atom 48", "is": "a metal with a share of the trapped electrons", "neighbours": "O at 1.93, 1.97 and 2.09 Å; nearest metal Ga at 2.51 Å", "from_the_defect_Å": 1.72, "in_the_perfect_film": "O at 1.93, 1.95, 1.95 and 2.01 Å; nearest metal Zn at 2.85 Å", "moved_from_there_Å": 0.29, "s_electrons_gained_in_r²SCAN": 0.06, "initial-state_shift_in_r²SCAN_eV": 0.46, "of_which_the_change_from_the_perfect_film_eV": 0.77, "shift_with_the_hole_eV": {"r²SCAN": -0.36, "LAK": -0.42, "HSE06": -0.44}}], "other_atoms_within_4_Å": {"columns": "the atom (and its neighbours), its distance from the defect in Å, its initial-state shift in r²SCAN, and the change in that from the perfect film, in eV", "rows": ["In 0 (4 O, was 5 O) 2.28 0.25 0.39", "O 145 (In3Ga) 2.54 0.18 0.18", "O 88 (In2Zn2) 2.71 -0.03 0.17", "O 121 (In2GaZn) 2.74 -0.16 -0.26", "O 141 (Ga2) 2.90 -0.56 0.17", "O 134 (Zn3) 2.98 -0.44 -0.02", "Zn 57 (4 O) 2.99 0.23 -0.03", "O 98 (GaZn3) 3.03 0.26 -0.14", "Zn 71 (4 O) 3.25 -0.15 0.00", "O 97 (InGaZn) 3.27 -0.48 -0.06", "In 20 (5 O) 3.28 0.09 -0.11", "O 154 (In2Ga) 3.35 0.59 -0.08", "Ga 30 (4 O) 3.47 -0.27 0.02", "O 158 (InGaZn) 3.55 -0.55 0.15", "Ga 24 (4 O) 3.59 -0.13 0.03", "In 21 (5 O) 3.60 -0.06 -0.02", "O 164 (InGaZn) 3.99 -0.17 -0.06"]}, "initial-state_shifts_in_r²SCAN_of_the_cell's_95_O": {"mean_change_from_the_perfect_film_of_the_11_within_4_Å_eV": -0.02, "greatest_eV": {"here": 0.98, "at_the_same_sites_in_the_perfect_film": 1.01}, "number_over_+0.8_eV": {"here": 1, "at_the_same_sites_in_the_perfect_film": 1}}, "mean_seconds_for_one_hole_on_16_vCPUs,_with_the_last_two_starting_from_r²SCAN's_orbitals": {"the start in PBEsol": 284, "r²SCAN": 452, "LAK": 580, "HSE06": 3127}, "run_times": ["r²SCAN ground state, with core levels and field gradients, in VASP, 2 runs (167 to 168 atoms): 764 to 907 s each on 16 vCPUs (AMD EPYC, Intel Xeon).", "single points with a core hole in r²SCAN, then LAK, then HSE06, in VASP, 3 runs (167 atoms): 3,355 to 4,999 s each on 16 vCPUs (AMD EPYC).", "LAK ground state, with core levels and field gradients, in VASP (167 atoms): 695 s on 16 vCPUs (Intel Xeon).", "HSE06 ground state, with core levels and field gradients, in VASP (167 atoms): 3,226 s on 16 vCPUs (AMD EPYC)."]}